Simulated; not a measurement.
{"material": "amorphous SiO₂/largely crystalline HfO₂ with an oxide layer of 50% Cs and 50% Te", "family": "dipole layers between amorphous silica and largely crystalline hafnia", "design": {"dopant": "Te", "codopant": "Cs", "share": 50}, "added_cations_1e14_per_cm2": {"Cs": 3.63, "Te": 3.63}, "method": "Learned potentials made this structure. NEP89 quenched the two films, and PET-MAD relaxed them, and then, with every mass set to 25 u, melted the middle of the stack at 5000 K, held it at 3200 K for 4.5 ps, cooled it to 1400 K in 9 ps and then to 100 K, and relaxed it. r²SCAN at 500 eV (PAW, Γ point, dipole correction) then relaxed it for up to 12 steps, towards 0.12 eV/Å. Atoms tagged 0 stayed where the potentials put them, and those tagged 2 moved as one body. The undoped stacks' and crystalline oxides' values were calculated beforehand in the DFT code, with the same PAW files. A threshold shift is the vacuum step of a blank, which is the same stack with a layer of HfO₂, less this stack's.", "check_against_measurements": "This method missed its check: for six elements, differences between mean shifts were 0.32 V off, where 0.25 was allowed and predicting no change gives 0.44. That supports a large change's direction, and not its size. The other quantities are unchecked. No measured shift was compared for Cs. No measured shift was compared for Te.", "limits": "There is no silicon channel, gate metal or fixed charge, and the layer was put at the interface by hand. The potentials have no explicit long-range electrostatics. PET-MAD's energies favour large dipoles more than r²SCAN's do, so it probably exaggerates differences between layers. The slab's free faces can set its gap. The melt's height is fixed by an assumed volume for each oxide, which the added thickness mostly repeats.", "note": "This is one small glass. Its step scatters from glass to glass by 0.6 to 1.2 V, depending on the layer, so only the mean of many is a prediction. A state's shares are as the DFT code divides it among the atoms, and another division would give other shares.", "zero_of_the_shifts": "The blank only adds HfO₂ to HfO₂, which should shift nothing, yet its vacuum step lies 0.26 ± 0.05 V from that of the stack with no layer, for an unknown cause. So the zero of these shifts is unsure by about that much, and those from the blank were mostly more negative than the measured ones.", "threshold_shift_of_all_cells_V": {"mean": -1.445, "standard_error": 0.093, "cells": 127, "mean_from_the_stack_with_no_layer": -1.183}, "r2SCAN": {"vacuum_step_hafnia_less_silica_eV": 1.106, "slab_gap_eV": 1.684, "highest_filled_state_shares": {"O": 0.95, "Si": 0.0, "Hf": 0.05, "Cs": 0.0, "Te": 0.0}, "lowest_empty_state_shares": {"O": 0.46, "Si": 0.05, "Hf": 0.0, "Cs": 0.0, "Te": 0.49}, "threshold_shift_V": -2.968, "largest_force_left_eV_per_angstrom": 0.08, "dopants": {"Cs": {"effective_coordination_number": 5.93, "oxygen_bond_angstrom": 3.118, "share_of_its_oxygens_on_Si": 0.55, "share_of_its_oxygens_on_Hf": 0.45}, "Te": {"effective_coordination_number": 3.36, "oxygen_bond_angstrom": 1.931, "share_of_its_oxygens_on_Si": 0.4, "share_of_its_oxygens_on_Hf": 0.6}}, "Si_O_Si_bridges": 44, "oxygens_on_one_Si": 8, "O_O_bonds": 0}, "structure_from_the_learned_potentials": {"cell_angstrom": [10.5, 10.5, 30.0], "elements": "O O O O Si O Si O O O O O Si O O Si Si Si O Si Si O O O Si O Si O O Si O O O Si O O O O O Si Si O O Si O O O O O Si Si O O O O O O Si Si O Si O O O Si Si O O Si O O Si O Hf Hf O O O O O O O O O O O O Hf O O Hf Hf O O O Hf Hf O O Hf O Hf Hf O Hf Hf Hf Hf O O Hf O Hf O O O O O O O O O O Hf O O O O Hf Hf Hf Hf O O O O Hf O Hf O O Hf O O Cs O Te O Te Cs Te O O O Cs O Cs Te O O O O", "tags": "010011110010000101000110111100010010000011101100100010111111000110101101212112222211122112221222111211121121112222121111211121222112122222212111111111111111111111", "positions_angstrom": [[7.958, 3.794, 7.51], [6.147, 8.516, 9.921], [5.118, 6.359, 5.21], [9.864, 5.05, 5.959], [2.898, 9.712, 9.388], [0.783, 2.814, 9.608], [3.166, 4.467, 10.869], [6.131, 10.332, 11.835], [9.252, 0.925, 7.661], [0.346, 1.408, 5.528], [6.174, 4.128, 14.251], [6.62, 9.999, 7.524], [1.799, 3.466, 8.472], [5.679, 4.941, 7.298], [5.818, 0.955, 5.351], [0.609, 7.953, 11.88], [1.825, 1.175, 6.206], [6.084, 8.726, 11.531], [1.164, 7.209, 6.417], [4.845, 2.131, 5.901], [5.746, 4.946, 5.666], [6.407, 3.526, 9.579], [6.978, 2.262, 11.923], [1.703, 10.051, 6.211], [0.88, 1.362, 10.306], [4.816, 7.977, 12.244], [8.417, 6.913, 12.01], [3.822, 6.011, 10.834], [5.318, 7.782, 7.539], [0.31, 5.913, 6.991], [3.46, 8.271, 5.865], [4.441, 3.487, 11.522], [8.858, 8.914, 8.69], [5.643, 9.071, 8.473], [3.095, 8.706, 10.613], [2.117, 8.838, 8.29], [7.311, 4.863, 5.201], [4.976, 3.59, 5.149], [1.847, 2.175, 7.494], [2.095, 8.552, 6.691], [9.501, 7.513, 9.307], [0.529, 9.474, 12.36], [7.745, 0.598, 9.881], [9.296, 1.217, 6.032], [9.894, 7.143, 12.619], [3.116, 3.94, 9.302], [4.357, 10.012, 8.791], [9.771, 6.56, 8.016], [8.503, 6.705, 10.382], [6.4, 3.652, 7.982], [5.002, 7.804, 5.939], [8.697, 2.614, 5.456], [0.304, 7.805, 10.267], [8.28, 0.032, 5.482], [10.306, 0.256, 9.834], [8.72, 0.354, 12.344], [1.971, 4.295, 11.815], [8.984, 0.028, 8.958], [7.449, 0.748, 11.466], [2.044, 7.319, 12.367], [6.719, 10.214, 5.886], [3.318, 1.574, 5.628], [5.481, 2.404, 7.412], [0.625, 1.492, 11.907], [10.305, 0.378, 12.847], [8.514, 4.124, 6.013], [2.304, 0.605, 9.964], [6.064, 8.851, 5.262], [7.376, 5.314, 14.462], [7.437, 8.183, 12.233], [1.253, 4.799, 7.723], [3.434, 7.43, 11.519], [6.345, 2.484, 23.027], [8.953, 9.523, 20.666], [7.81, 2.481, 24.419], [10.141, 0.683, 21.222], [7.748, 5.719, 12.887], [1.092, 5.984, 23.03], [1.092, 9.488, 23.027], [1.095, 2.487, 23.036], [9.068, 9.497, 22.829], [3.856, 7.738, 24.786], [3.776, 3.146, 15.427], [5.005, 0.679, 21.156], [5.311, 4.068, 17.187], [6.662, 4.23, 24.849], [3.819, 9.498, 22.83], [8.9, 2.402, 20.689], [4.938, 7.751, 21.24], [3.854, 4.236, 24.796], [5.232, 7.732, 23.32], [7.815, 5.981, 24.418], [2.404, 4.187, 20.825], [1.417, 7.737, 24.839], [9.07, 2.485, 22.837], [5.226, 0.734, 23.319], [6.428, 4.306, 19.265], [5.234, 0.572, 17.47], [7.329, 2.364, 19.199], [10.476, 0.737, 23.321], [7.706, 0.644, 20.902], [3.574, 5.963, 20.644], [0.954, 7.712, 19.501], [6.668, 7.732, 24.845], [0.921, 4.25, 19.309], [3.888, 2.327, 17.37], [7.815, 9.486, 24.416], [3.525, 2.542, 20.721], [2.51, 0.817, 20.582], [10.279, 7.678, 21.194], [2.564, 5.984, 24.416], [6.342, 9.483, 23.03], [2.563, 2.485, 24.424], [9.102, 4.236, 24.793], [2.137, 6.052, 19.125], [1.411, 0.734, 24.848], [7.437, 6.187, 19.196], [2.413, 7.857, 20.915], [7.731, 4.247, 20.819], [4.976, 4.253, 21.1], [9.102, 0.734, 24.794], [7.968, 4.23, 17.706], [10.262, 4.375, 21.179], [6.27, 7.734, 19.743], [6.659, 0.734, 24.845], [10.17, 2.715, 19.252], [3.853, 0.737, 24.792], [1.414, 4.238, 24.851], [10.48, 7.737, 23.317], [6.24, 0.722, 19.517], [3.417, 9.607, 20.805], [10.478, 4.234, 23.325], [4.985, 6.081, 19.218], [9.069, 5.987, 22.833], [9.107, 7.738, 24.786], [3.822, 5.982, 22.833], [2.564, 9.489, 24.414], [3.82, 2.489, 22.838], [5.227, 4.23, 23.324], [10.092, 6.025, 19.123], [6.343, 5.98, 23.034], [8.837, 5.985, 20.771], [7.733, 7.794, 21.104], [4.865, 2.474, 19.182], [0.725, 3.716, 14.212], [2.425, 2.983, 18.472], [4.791, 4.804, 15.533], [4.705, 9.334, 19.193], [9.18, 5.498, 17.133], [0.076, 0.886, 17.28], [6.253, 3.92, 11.406], [2.285, 9.152, 18.528], [6.487, 6.313, 15.364], [10.031, 9.059, 19.024], [3.381, 0.925, 13.348], [10.45, 0.676, 14.361], [7.799, 9.081, 16.06], [3.808, 9.59, 17.411], [2.869, 0.621, 16.711], [8.758, 4.898, 15.144], [7.252, 9.428, 19.069], [0.27, 4.507, 17.148]]}, "structure_after_r2SCAN": {"cell_angstrom": [10.5, 10.5, 30.0], "elements": "O O O O Si O Si O O O O O Si O O Si Si Si O Si Si O O O Si O Si O O Si O O O Si O O O O O Si Si O O Si O O O O O Si Si O O O O O O Si Si O Si O O O Si Si O O Si O O Si O Hf Hf O O O O O O O O O O O O Hf O O Hf Hf O O O Hf Hf O O Hf O Hf Hf O Hf Hf Hf Hf O O Hf O Hf O O O O O O O O O O Hf O O O O Hf Hf Hf Hf O O O O Hf O Hf O O Hf O O Cs O Te O Te Cs Te O O O Cs O Cs Te O O O O", "tags": "010011110010000101000110111100010010000011101100100010111111000110101101212112222211122112221222111211121121112222121111211121222112122222212111111111111111111111", "positions_angstrom": [[7.958, 3.794, 7.51], [6.157, 8.506, 9.907], [5.118, 6.359, 5.21], [9.864, 5.05, 5.959], [2.907, 9.697, 9.399], [0.783, 2.796, 9.587], [3.171, 4.447, 10.836], [6.17, 10.279, 11.847], [9.252, 0.925, 7.661], [0.346, 1.408, 5.528], [6.364, 4.063, 13.997], [6.62, 9.999, 7.524], [1.799, 3.466, 8.472], [5.679, 4.941, 7.298], [5.818, 0.955, 5.351], [0.662, 7.951, 11.842], [1.825, 1.175, 6.206], [6.119, 8.68, 11.528], [1.164, 7.209, 6.417], [4.845, 2.131, 5.901], [5.746, 4.946, 5.666], [6.385, 3.558, 9.577], [6.955, 2.226, 11.872], [1.703, 10.051, 6.211], [0.892, 1.353, 10.307], [4.848, 7.931, 12.23], [8.488, 6.88, 11.947], [3.873, 5.975, 10.808], [5.318, 7.782, 7.539], [0.31, 5.913, 6.991], [3.46, 8.271, 5.865], [4.404, 3.461, 11.513], [8.858, 8.914, 8.69], [5.643, 9.071, 8.473], [3.144, 8.661, 10.58], [2.117, 8.838, 8.29], [7.311, 4.863, 5.201], [4.976, 3.59, 5.149], [1.847, 2.175, 7.494], [2.095, 8.552, 6.691], [9.532, 7.526, 9.296], [0.606, 9.482, 12.291], [7.743, 0.585, 9.864], [9.296, 1.217, 6.032], [9.939, 7.178, 12.576], [3.14, 3.917, 9.259], [4.357, 10.012, 8.791], [9.771, 6.56, 8.016], [8.547, 6.708, 10.325], [6.4, 3.652, 7.982], [5.002, 7.804, 5.939], [8.697, 2.614, 5.456], [0.355, 7.811, 10.224], [8.28, 0.032, 5.482], [10.324, 0.252, 9.81], [8.757, 0.319, 12.286], [1.89, 4.359, 11.67], [8.988, 0.024, 8.963], [7.457, 0.726, 11.458], [2.084, 7.296, 12.332], [6.719, 10.214, 5.886], [3.318, 1.574, 5.628], [5.481, 2.404, 7.412], [0.633, 1.491, 11.896], [10.334, 0.348, 12.815], [8.514, 4.124, 6.013], [2.311, 0.587, 9.966], [6.064, 8.851, 5.262], [7.597, 5.201, 14.302], [7.464, 8.107, 12.201], [1.253, 4.799, 7.723], [3.476, 7.387, 11.495], [6.672, 2.597, 22.799], [9.259, 9.626, 20.446], [8.136, 2.594, 24.192], [10.444, 0.787, 20.974], [7.905, 5.601, 12.709], [1.419, 6.097, 22.803], [1.419, 9.602, 22.799], [1.422, 2.6, 22.809], [9.394, 9.61, 22.602], [4.183, 7.851, 24.558], [4.024, 3.162, 15.169], [5.31, 0.789, 20.927], [5.527, 4.15, 16.934], [6.989, 4.342, 24.621], [4.146, 9.611, 22.603], [9.18, 2.494, 20.475], [5.24, 7.871, 21.008], [4.181, 4.349, 24.569], [5.559, 7.845, 23.093], [8.141, 6.094, 24.191], [2.729, 4.24, 20.545], [1.744, 7.85, 24.611], [9.397, 2.598, 22.61], [5.553, 0.847, 23.091], [6.711, 4.413, 19.092], [5.526, 0.662, 17.264], [7.6, 2.475, 19.004], [10.803, 0.85, 23.094], [7.996, 0.73, 20.66], [3.868, 6.057, 20.41], [1.257, 7.812, 19.213], [6.994, 7.845, 24.617], [1.22, 4.327, 19.066], [4.169, 2.386, 17.142], [8.141, 9.599, 24.188], [3.85, 2.607, 20.531], [2.833, 0.892, 20.249], [10.604, 7.775, 20.941], [2.891, 6.097, 24.188], [6.668, 9.596, 22.803], [2.89, 2.598, 24.197], [9.429, 4.349, 24.565], [2.411, 6.124, 18.911], [1.737, 0.847, 24.62], [7.73, 6.289, 18.979], [2.721, 7.998, 20.6], [8.041, 4.361, 20.609], [5.294, 4.352, 20.87], [9.428, 0.846, 24.566], [8.237, 4.322, 17.517], [10.596, 4.525, 20.934], [6.572, 7.84, 19.517], [6.986, 0.847, 24.617], [10.427, 2.829, 19.029], [4.179, 0.85, 24.565], [1.74, 4.351, 24.623], [10.806, 7.85, 23.09], [6.524, 0.834, 19.278], [3.751, 9.708, 20.622], [10.805, 4.347, 23.097], [5.265, 6.18, 18.992], [9.396, 6.1, 22.606], [9.433, 7.851, 24.559], [4.148, 6.095, 22.605], [2.89, 9.602, 24.187], [4.146, 2.602, 22.611], [5.553, 4.344, 23.096], [10.35, 6.119, 18.831], [6.67, 6.093, 22.806], [9.15, 6.101, 20.551], [8.033, 7.909, 20.872], [5.129, 2.579, 18.947], [0.978, 3.598, 14.235], [2.652, 3.07, 18.113], [4.981, 4.836, 15.294], [4.924, 9.401, 18.938], [9.442, 5.58, 16.954], [0.488, 0.929, 17.224], [6.225, 3.9, 11.442], [2.517, 9.085, 18.005], [6.679, 6.213, 15.16], [10.292, 9.132, 18.774], [3.463, 0.816, 13.385], [10.45, 0.588, 14.338], [8.261, 9.314, 15.952], [4.133, 9.633, 17.13], [3.203, 0.661, 16.413], [8.989, 4.826, 14.946], [7.512, 9.534, 18.825], [0.529, 4.601, 16.918]]}, "run_times": ["melt and quench of 2 cells with the learned potential PET-MAD, 64 runs (162 atoms): 2,031 to 5,428 s each on 4 vCPUs (AMD EPYC, Intel Xeon).", "r²SCAN relaxation, 127 runs (162 atoms): 138 to 1,164 s each on 16 vCPUs (AMD EPYC, Intel Xeon).", "HSE06 single point, 4 runs (162 atoms): 661 to 1,314 s each on 16 vCPUs (AMD EPYC, Intel Xeon)."]}